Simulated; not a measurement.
{"formula": "Ba6Mo3O14", "space_group": "P3", "property": "a calculation that gave no result", "of": {"calculation": "a slab", "settings": {"faces": 3, "most_electrons": 3000, "hybrid_electrons": 1650, "states": true, "thickness": 12, "hybrid": true}, "face": "(1 1 -2 0)", "cut": "2 of 2"}, "method": {"name": "a slab, for the crystal as relaxed in r²SCAN+U (U = 2.7 eV on Mo)", "program": "dft"}, "notes": ["The remaining notes are on the crystal's structure and ground state.", "The gap in r²SCAN+U may be too narrow, but a U on Mo or W can also open a gap in a crystal that is really a metal.", "r²SCAN+U can choose the wrong magnetic order, or give one to a crystal that really has none."], "caution": "Some of these results are doubtful; see the notes after them.", "structure": {"cell": {"a": 9.783, "c": 5.071}, "sites": [["Ba", "3d", 0.0044, 0.4312, 0], ["Ba", "3d", 0.3286, 0.2317, 0.5405], ["Mo", "1a", 0, 0, 0.0934], ["Mo", "1b", "1/3", "2/3", 0.5609], ["Mo", "1c", "2/3", "1/3", 0.2677], ["O", "1a", 0, 0, 0.7437], ["O", "1b", "1/3", "2/3", 0.212], ["O", "3d", 0.0597, 0.1917, 0.213], ["O", "3d", 0.2009, 0.7247, 0.685], ["O", "3d", 0.4618, 0.2741, 0.0516], ["O", "3d", 0.523, 0.1281, 0.4831]], "relaxed_in": "r²SCAN+U (U = 2.7 eV on Mo)", "starting_structure": "a calculated one from the Alexandria database"}, "ground_state": {"method": "r²SCAN+U", "program": "dft", "energy_above_hull_meV_per_atom": 94, "magnetic_order": "antiferromagnetic", "kind_of_order_is_decided_in_this_method": false}, "notes_on_the_results": {"notes": ["Those differ slightly, which adds to the error of any difference between the runs, and can by itself fail a check.", "The slab of (1 1 -2 0) gave no values. A run needed more time or memory than it was given.", "The remaining notes are on the crystal's structure and ground state.", "Started from a learned potential's guess instead, DFT relaxes the crystal into another form, with space group P1 and 18.38 Å³ per atom, which is 5 meV per atom lower."]}, "run_times": {"this_calculation": ["The learned potential PET-OMat, first guess at the structure, which DFT may not use (46 atoms): 17 s on 4 vCPUs (AMD EPYC).", "The learned potential PET-OMat, screening and relaxations of candidate slabs, 6 runs: from 14 s (at most 96 atoms) to 15 min (at most 200 atoms, 8 faces) on 16 vCPUs (AMD EPYC), summing to 39 min.", "r²SCAN+U single point, 3 runs (spin-polarised, cell with vacuum): from 47 min (138 atoms, 9 k-points) to 3.0 h (230 atoms, 6 k-points) on 32 vCPUs, summing to 5.3 h.", "r²SCAN+U single point, 10 runs (spin-polarised): from 22 s (46 atoms, 18 k-points) to 5.2 min (138 atoms, 6 k-points, cell with vacuum) on 16 vCPUs (AMD EPYC), summing to 23 min.", "r²SCAN+U single point, 2 runs (spin-polarised, cell with vacuum): 18 min (230 atoms, 6 k-points) and 60 min (138 atoms, 36 k-points) on 32 vCPUs (AMD EPYC).", "r²SCAN+U relaxation in a fixed cell, 5 runs (spin-polarised): from 2.4 min (46 atoms, 20 k-points, 9 steps) to 8.9 min (138 atoms, 4 k-points, cell with vacuum, 7 steps) on 16 vCPUs (AMD EPYC), summing to 24 min.", "r²SCAN+U relaxation in a fixed cell, 2 runs (spin-polarised, cell with vacuum): 17 min (138 atoms, 2 k-points, 15 steps) and 21 min (230 atoms, 6 k-points, 10 steps) on 32 vCPUs (AMD EPYC).", "r²SCAN+U single point with band energies, 2 runs (spin-polarised): 14 s (46 atoms, 12 k-points, bands at 1 k-point) and 11 min (138 atoms, 6 k-points, bands at 14 k-points, cell with vacuum) on 16 vCPUs (AMD EPYC).", "r²SCAN+U single point with band energies (230 atoms, 6 k-points, bands at 14 k-points, spin-polarised, cell with vacuum): 31 min on 32 vCPUs (AMD EPYC).", "r²SCAN+U single point, unfinished (230 atoms, 18 k-points, spin-polarised, cell with vacuum): 73 min on 32 vCPUs (Intel Xeon).", "r²SCAN+U single point, with its SCF unconverged, 5 runs (230 atoms, spin-polarised, cell with vacuum): from 51 min (4 k-points) to 9.1 h (6 k-points) on 32 vCPUs, summing to 18 h.", "r²SCAN+U single point, out of memory, 3 runs (230 atoms, spin-polarised, cell with vacuum): from 40 s (6 k-points) to 44 s (4 k-points) on 32 vCPUs (Intel Xeon), summing to 2.1 min.", "r²SCAN+U relaxation in a fixed cell, unconverged (230 atoms, 6 k-points, spin-polarised, cell with vacuum, 51 steps): 3.7 h on 32 vCPUs (Intel Xeon).", "HSE06 single point with band energies, 2 runs (46 atoms, 12 k-points, bands at 4 k-points, spin-polarised): 2.5 to 3.0 min each on 32 vCPUs (AMD EPYC).", "PBEsol+U single point, 2 runs (46 atoms, 3 k-points, spin-polarised): 14 to 22 s each on 4 vCPUs (AMD EPYC).", "PBEsol+U search for the lowest filling of the orbitals (46 atoms, 3 k-points, spin-polarised, light settings): 2.6 min on 4 vCPUs (AMD EPYC).", "Together these used 1029 vCPU-hours."]}}